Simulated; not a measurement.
{"title": "A matched pair for the selective deposition of TaN: Ta(NtBu)(NMe₂)₃, with SiMe₃(NMe₂) as the inhibitor, on Cu(111) and on SiO₂", "precursor": "Ta(NtBu)(NMe₂)₃ [(tert-butylimido)tris(dimethylamido)tantalum]", "inhibitor": "SiMe₃(NMe₂) [(dimethylamino)trimethylsilane]", "co-reactant": "NH₃ [ammonia]", "series": ["Selective deposition: Ta(NtBu)(NMe₂)₃ [(tert-butylimido)tris(dimethylamido)tantalum], after SiMe₃(NMe₂) [(dimethylamino)trimethylsilane], on two surfaces. The first is each member in turn, and the second is amorphous SiO₂ with 4.1 OH per nm²", "Selective deposition: each precursor, after SiMe₃(NMe₂) [(dimethylamino)trimethylsilane], on two surfaces. The first is bare Cu(111), and the second is amorphous SiO₂ with 4.1 OH per nm²"], "method": "Plane-wave PAW DFT, on periodic slabs. Learned potentials quenched any glass and proposed the poses and paths, and r²SCAN+rVV10 refined the lowest, so it gives the structures, bond lengths and charges. The other functionals' energies are single points on those structures, with hybrids only where the slab has a gap. A lower pose or path may exist, and only a few sorts of first reaction were searched. On a layer those were up to three sorts at what is left of the surface, and one attack on the inhibitor.", "known_errors": "Such calculations failed our test of whether they predict a measured selectivity. A kinetic rule, which we fixed beforehand, turned their energies into a call of growth on one surface, on the other, or with no selectivity. It was right for 22 of 50 published cases (44%), where always saying “no selectivity” is right for 25. Of the 25 selective cases it got 6 and had 3 backwards, and it called 9 of the other 25 selective. Where all the functionals agreed it was right for 19 of 38. On 24 further cases it got 11, as does that same guess. This tests the slabs, the energies and that rule together, and says nothing of any one energy's accuracy. The simpler comparisons of rates that are given here weren't tested themselves, and neither they nor the methods' agreement should be read as a forecast of whether or where a film grows. Each surface is one small, ideal patch, which is taken to stay as it is. A rate is that of the most reactive site that was found, however scarce, so a face with few such sites can seem as reactive as one with many. Steps, grain boundaries, dirt, later reactions, the precursor's decomposition in the gas and the growth of nuclei are left out, so a ratio of first steps' rates isn't a film's selectivity. This method's transition states missed our check against measurements: r²SCAN+rVV10 put 18 of 19, mostly of small molecules on silicon and metals, lower against the gas than experiments do, and was off by 0.38 eV on average (76% of their mean size, or 3.7 decades in a rate at 250 °C), and rev-vdW-DF2 by 0.30 eV (59%). A second check judged r²SCAN+rVV10's mean errors by pass marks that we fixed beforehand. Its measurements are mostly of small molecules, and its desorptions mostly of weakly bound ones, near 200 K. The 55 free-energy barriers to desorption from metals were 22% off, mostly too high, which passes, but is no better than guessing one value for all (rev-vdW-DF2 was 30% off, mostly too low, and misses). Without Au and Ag r²SCAN+rVV10's error is 32%, which would miss. The 31 on bare oxides and graphite were 18% off, which passes (rev-vdW-DF2 was 29% off, and misses). The 20 prefactors of desorption were 1.5 decades off, mostly too high, which only just passes, but is no better than guessing one value for all. The 16 free-energy barriers to a first reaction on metals were 26% off, mostly too low, which misses (rev-vdW-DF2 was 26% off, mostly too low, and misses). The 14 free-energy barriers to a layer's decomposition on metals were 51% off, mostly too high, which misses, and is no better than guessing one value for all (rev-vdW-DF2 was 50% off, and misses). The worst was four times too high, in a perfect layer that left its fragments no free site, and 3 more layers gave no value. The 10 chances that a precursor reacts at a collision were 4.2 decades off, too high in 8, which misses, and is no better than guessing one value for all (rev-vdW-DF2 was 4.0 decades off, too high in 8, and misses). About half of those references are our estimates from the dose that saturates a face, whereas the calculation is for its best site. The 12 chances that H₂ or CH₄ reacts at a collision with a metal were 1.6 decades off, too high in 12, which passes (rev-vdW-DF2 was 1.0 decades off, too high in 10, and passes). The 43 full layers' densities were 27% off, which misses. On metals the outcome was right for 42 of 43 molecules that react on heating, and 18 of 27 that leave whole, which misses. Another 5 of its slowest cases hadn't ended. No rate was checked for a precursor of Mo, Ru or Hf, on a native oxide, or for any precursor on a layer. The SiO₂ slab isn't in its lowest form. The values here count from the slab as it was prepared, unless they say otherwise.", "definitions": "Energies are electronic ones, in eV, with no zero-point term. A binding energy, a top and a reaction energy count from the surface and the molecule apart, and are negative where they lie lower. A reaction's top is its highest saddle, or what stands in for one, and its products may lie higher still. Its barrier is that top above the whole molecule's bound state, as it's given. No barrier was searched between that state and the gas or a path's start, so the desorption barrier is taken as the binding's size. A reaction's values are those of the site where its path was followed, and its product may lie lower at another. A table of the fastest reaction's rates takes each method's own fastest at each temperature. But on a layer each reaction's way in from the gas was followed too, and gives the top where it's the harder step. A layer's loss counts from the intact layer, with any co-reactant apart. It's that of one of the better-held molecules, so a weaker one may go sooner, and the last ones later. A method that has no value for it is given r²SCAN+rVV10's in the fates. Those and the uptakes are a freshly dosed layer's, before any co-reactant. A star marks what is bound to the surface, and ·H a molecule or ligand that has taken up a hydrogen.", "rates": {"about": "Rates are by transition-state theory, from each named method's energies on r²SCAN+rVV10's structures, with a value for each temperature. The spread is the range of the methods' logarithms. rev-vdW-DF2 and optB88-vdW are close kin, so their agreement shows little. Gases are ideal, with their translation, rigid rotation, symmetry number and spin. Calculated vibrations are r²SCAN+rVV10's harmonic ones, of the whole molecule and of the surface's light atoms that it engages. A small imaginary one counts as real, and any under 50 cm⁻¹ is raised to that. Estimated vibrations come from a rule of ours, which turns a gas's rigid motions into soft vibrations and is fitted to calculated ones, so their prefactors are only typical ones. On 919 calculated states, most of them outside that fit, it misses the free energy's thermal part by 12% on average (about 13-fold in a rate at 280 °C), and by far more with bulky ligands, so it's shifted to match a like calculated state where there is one. For a bulky precursor that is bonded or reacting on an insulator's layer, that shift instead comes from fits of ours to how tightly its structure is held, made on about 4,000 calculated states. With each face left out in turn, they miss those states' thermal part by 5% on average (about threefold in a rate at 250 °C). They're less sure in the most crowded states, and at a top that is no saddle. Every site is taken to cover 0.2 nm², to match the calculated one, to ignore its neighbours and to trap each molecule that strikes it while it's empty. Desorption follows from that by detailed balance. “At once” marks a constant over kT/h, about 10¹³ s⁻¹, where this theory fails and no spread is given. A reaction's rate is how fast an unreacted site is converted for good, if that were its only reaction. A product can fall back until its by-product leaves, or until a further step uses it up, which is assumed to take a second. Only the time that a site spends unreacted is counted, so a rate can exceed that step's. A reaction with no barrier, whose product lies below the bound molecule, is taken straight from the gas, with no wait as that molecule, so its rate is an upper limit. A layer's group that leaves as a molecule counts as lost only once it's in the gas. An H atom that splits off an arriving molecule on a metal is assumed not to return. The rate includes the wait for a molecule, so it can't exceed the collisions, and methods that all reach that limit may still differ on the barrier. Tunnelling, other conformers and a weakly bound molecule's free gliding are left out, so the spread isn't the whole error. These are single steps on an ideal face, and not rates of growth.", "celsius": [150, 250, 350], "pressures_Pa": {"precursor": 10, "inhibitor": 100, "co-reactant": 100}}, "surfaces": {"Cu(111)": {"is": "bare Cu(111)", "work_function_eV": {"r²SCAN+rVV10": 4.94}}, "SiO₂": {"is": "amorphous SiO₂ with 4.1 OH per nm²", "note": "This is one patch of 1.5 nm² of one glass, whose sites differ from each other and from other patches'. It has strained small rings, and hollows about 5 Å deep.", "slab's_band_edges_from_the_vacuum_eV": {"r²SCAN+rVV10": {"highest_filled": -8.15, "lowest_empty": -1.93}, "HSE06-D3(BJ)": {"highest_filled": -9.09, "lowest_empty": -1.75}}}}, "precursor_on_the_clean_surfaces": {"Cu(111)": {"cell": "1.48 nm², 108 atoms before the gas, 3×3 k-points and 510 eV", "whole_molecule": {"held_by": "2 bonds between its N and the face's Cu and 4 bonds between its Ta and the face's Cu", "shortest_distances_Å": {"its N to the face's Cu": 2.03, "its Ta to the face's Cu": 2.85}, "its_most_stretched_bond": "Ta–N, by 12%", "bader_charge_of_the_bound_molecule_e": 0.03, "binding_energy_eV": {"r²SCAN+rVV10": -2.03, "rev-vdW-DF2": -1.4, "optB88-vdW": -1.61, "spread": "0.63 eV (31%)"}, "vibrations": "calculated", "desorption": {"log10_prefactor_per_second_at_250_C": 22.7, "log10_rate_constant_per_second": {"r²SCAN+rVV10": [-0.5, 4.0, 7.0], "rev-vdW-DF2": [6.9, 10.0, 12.0], "optB88-vdW": [4.4, 7.9, 10.3], "spread": [7.4, 6.0, 5.0]}}}, "fastest_reaction_by_r²SCAN+rVV10_at_250_C": {"equation": "Ta(NtBu)(NMe₂)₃ → C₁₀H₂₆N₄Ta* + H*, by C–H scission", "doubts": ["Some of these results are doubtful; see the notes after them."], "sort": "scission of one of its C–H bonds", "lengths_at_its_top_Å": {"C–H, parting": 1.56}, "bader_charge_of_the_gas's_atoms_at_its_end_e": -0.35, "reaction_energy_eV": {"r²SCAN+rVV10": -1.63, "rev-vdW-DF2": -0.84, "optB88-vdW": -0.92, "spread": "0.79 eV (48%)"}, "vibrations": "calculated", "log10_prefactor_per_second_at_250_C": 14.1, "notes_on_the_results": {"doubts": ["By r²SCAN+rVV10 at 250 °C its H could return within a second, so its rate holds only if that H is carried off.", "Its reaction energy is that of a lower form of the product, to which no way was calculated."]}}, "other_reactions": [{"equation": "Ta(NtBu)(NMe₂)₃ → Ta(NtBu)(NMe₂)₂* + NMe₂*", "doubts": ["Some of these results are doubtful; see the notes after them."], "r²SCAN+rVV10": {"reaction_energy_eV": -1.89}, "notes_on_the_results": {"doubts": ["At 250 °C its product mostly falls back.", "Its reaction energy is that of a lower form of the product, to which no way was calculated."]}}]}, "SiO₂": {"cell": "1.45 nm², 101 atoms before the gas, 1×1 k-points and 540 eV", "whole_molecule": {"held_by": "1 hydrogen bond between its N and the face's H", "shortest_distances_Å": {"its N to the face's H": 1.63}, "its_most_stretched_bond": "Ta–N, by 3%", "bader_charge_of_the_bound_molecule_e": 0.14, "binding_energy_eV": {"r²SCAN+rVV10": -1.41, "rev-vdW-DF2": -1.31, "optB88-vdW": -1.71, "HSE06-D3(BJ)": -1.52, "ωB97M-V": -1.38, "spread": "0.40 eV (28%)"}, "vibrations": "calculated", "desorption": {"log10_prefactor_per_second_at_250_C": 20.2, "log10_rate_constant_per_second": {"r²SCAN+rVV10": [4.3, 7.4, 9.4], "rev-vdW-DF2": [5.4, 8.3, 10.2], "optB88-vdW": [0.7, 4.4, 6.9], "HSE06-D3(BJ)": [2.9, 6.3, 8.5], "ωB97M-V": [4.6, 7.6, 9.6], "spread": [4.7, 3.9, 3.3]}}}, "fastest_reaction_by_r²SCAN+rVV10_at_250_C": {"equation": "O–H* + Ta(NtBu)(NMe₂)₃ → O–Ta(NtBu)(NMe₂)₂* + HNMe₂", "doubts": ["Some of these results are doubtful; see the notes after them."], "sort": "exchange of its NMe₂ with the face's O–H", "lengths_at_its_top_Å": {"O–H, parting": 1.55, "H–N, forming": 1.07, "Ta–O, forming": 3.28}, "reaction_energy_with_the_by_product_in_the_gas_eV": {"r²SCAN+rVV10": -1.34, "rev-vdW-DF2": -1.25, "optB88-vdW": -1.52, "HSE06-D3(BJ)": -1.52, "ωB97M-V": -1.43, "spread": "0.27 eV (20%)"}, "the_same_with_the_product_settled_to_a_lower_form_which_the_rates_do_not_use_eV": {"r²SCAN+rVV10": -1.51, "rev-vdW-DF2": -1.41, "optB88-vdW": -1.68, "HSE06-D3(BJ)": -1.66, "ωB97M-V": -1.52, "spread": "0.27 eV (18%)"}, "desorption_barrier_of_the_by_product_eV": {"r²SCAN+rVV10": 0.79, "rev-vdW-DF2": 0.67, "optB88-vdW": 0.79, "HSE06-D3(BJ)": 0.67, "ωB97M-V": 0.8, "spread": "0.13 eV (16%)"}, "vibrations": "calculated", "log10_prefactor_per_second_at_250_C": 12.2, "notes_on_the_results": {"doubts": ["Another proposed path, which might be lower, came to nothing in DFT.", "Its saddle is very loose, or another motion's."]}}, "other_reactions": [{"equation": "O–H* + Ta(NtBu)(NMe₂)₃ → O–Ta(NHtBu)(NMe₂)₃*", "r²SCAN+rVV10": {"reaction_energy_eV": -2.49}, "notes_on_the_results": {"doubts": ["No barrier was found."]}}]}}, "inhibitor_on_the_clean_surfaces": {"Cu(111)": {"cell": "0.88 nm², 64 atoms before the gas, 4×4 k-points and 510 eV", "whole_molecule": {"held_by": "no bond or hydrogen bond, going by distances", "shortest_distances_Å": {"its N to the face's Cu": 2.36}, "its_most_stretched_bond": "Si–N, by 4%", "bader_charge_of_the_bound_molecule_e": 0.0, "binding_energy_eV": {"r²SCAN+rVV10": -0.93, "rev-vdW-DF2": -0.66, "optB88-vdW": -0.81, "spread": "0.27 eV (29%)"}, "vibrations": "calculated", "desorption": {"log10_prefactor_per_second_at_250_C": 18.0, "log10_rate_constant_per_second": {"r²SCAN+rVV10": [7.8, 9.7, 11.0], "rev-vdW-DF2": [11.0, 12.4, "at once"], "optB88-vdW": [9.2, 10.9, 12.0], "spread": [3.2, 2.7, null]}}}, "fastest_reaction_by_r²SCAN+rVV10_at_250_C": {"equation": "SiMe₃(NMe₂) → C₅H₁₄NSi* + H*, by C–H scission", "doubts": ["Some of these results are doubtful; see the notes after them."], "sort": "scission of one of its C–H bonds", "lengths_at_its_top_Å": {"C–H, parting": 2.1}, "bader_charge_of_the_gas's_atoms_at_its_end_e": -0.26, "reaction_energy_eV": {"r²SCAN+rVV10": -0.37, "rev-vdW-DF2": -0.09, "optB88-vdW": -0.17, "spread": "0.28 eV (76%)"}, "vibrations": "calculated", "log10_prefactor_per_second_at_250_C": 13.2, "notes_on_the_results": {"doubts": ["By r²SCAN+rVV10 at 250 °C its H could return within a second, so its rate holds only if that H is carried off."]}}, "other_reactions": [{"equation": "SiMe₃(NMe₂) → SiMe₃* + NMe₂*", "r²SCAN+rVV10": {"reaction_energy_eV": -0.45}}]}, "SiO₂": {"cell": "1.45 nm², 101 atoms before the gas, 1×1 k-points and 540 eV", "whole_molecule": {"held_by": "1 hydrogen bond between its N and the face's H", "shortest_distances_Å": {"its N to the face's H": 1.61}, "its_most_stretched_bond": "Si–N, by 3%", "bader_charge_of_the_bound_molecule_e": 0.12, "binding_energy_eV": {"r²SCAN+rVV10": -1.08, "rev-vdW-DF2": -1.06, "optB88-vdW": -1.3, "HSE06-D3(BJ)": -1.18, "ωB97M-V": -1.06, "spread": "0.24 eV (22%)"}, "vibrations": "calculated", "desorption": {"log10_prefactor_per_second_at_250_C": 18.4, "log10_rate_constant_per_second": {"r²SCAN+rVV10": [6.5, 8.8, 10.3], "rev-vdW-DF2": [6.8, 9.0, 10.5], "optB88-vdW": [4.0, 6.7, 8.6], "HSE06-D3(BJ)": [5.4, 7.9, 9.6], "ωB97M-V": [6.9, 9.1, 10.6], "spread": [2.9, 2.4, 2.0]}}}, "fastest_reaction_by_r²SCAN+rVV10_at_250_C": {"equation": "O–H* + SiMe₃(NMe₂) → O–SiMe₃* + HNMe₂", "doubts": ["Some of these results are doubtful; see the notes after them."], "sort": "exchange of its NMe₂ with the face's O–H", "lengths_at_its_top_Å": {"O–H, parting": 2.16, "H–N, forming": 1.02, "Si–O, forming": 1.93}, "reaction_energy_with_the_by_product_in_the_gas_eV": {"r²SCAN+rVV10": -0.99, "rev-vdW-DF2": -0.92, "optB88-vdW": -1.02, "HSE06-D3(BJ)": -1.01, "ωB97M-V": -1.0, "spread": "0.10 eV (10%)"}, "desorption_barrier_of_the_by_product_eV": {"r²SCAN+rVV10": 0.51, "rev-vdW-DF2": 0.47, "optB88-vdW": 0.66, "HSE06-D3(BJ)": 0.54, "ωB97M-V": 0.54, "spread": "0.19 eV (37%)"}, "vibrations": "calculated", "log10_prefactor_per_second_at_250_C": 12.1, "notes_on_the_results": {"doubts": ["An approximate top stands in for its transition state, so its rate is rough.", "Its top is a saddle that a separate search of ours found, and wasn't converged again here."]}}}}, "inhibitor_layers": {"Cu(111)": {"form": "a layer of SiC₅H₁₄N from SiMe₃(NMe₂), held by C–Cu bonds (SiMe₃(NMe₂) → SiC₅H₁₄N* + ½ H₂)", "height_Å": 6.2, "bonds_to_the_face": {"C–Cu": {"for_each_molecule": 1.5, "mean_Å": 2.17}, "N–Cu": {"for_each_molecule": 0.2, "mean_Å": 2.19}}, "share_of_the_face_hidden_from_above": 0.98, "widest_opening_from_above_Å": 0.5, "widest_opening_with_one_missing_Å": 5.2, "energy_of_adding_the_first_eV": {"r²SCAN+rVV10": -0.1, "rev-vdW-DF2": 0.21, "optB88-vdW": 0.15, "spread": "0.31 eV (310%)"}, "notes_on_the_results": {"doubts": ["By r²SCAN+rVV10 this form wouldn't be taken up in 100 s at 100 Pa and then stay for a second, between 100 and 300 °C, so the layer may not form.", "At 200 °C, with the inhibitor at 100 Pa and what it gives off at 0.1 Pa, this layer's free energy is about 2.2 eV a cell above that of the clean face, by r²SCAN+rVV10 and a lone molecule's thermal terms. So it would fill only with more of the inhibitor, or less of that gas."]}}, "SiO₂": {"form": "a layer of SiC₃H₉ from SiMe₃(NMe₂), held by Si–O bonds, in place of some of the face's H (SiMe₃(NMe₂) + H* → SiC₃H₉* + C₂H₇N)", "molecules_in_the_cell": 4, "molecules_per_nm2": 2.8, "height_Å": 3.1, "bonds_to_the_face": {"Si–O": {"for_each_molecule": 1.0, "mean_Å": 1.67}}, "share_of_the_face_hidden_from_above": 0.79, "widest_opening_from_above_Å": 3.2, "widest_opening_with_one_missing_Å": 5.1, "face's_protons_left_in_the_cell": {"O–H": 2}, "energy_of_adding_the_first_eV": {"r²SCAN+rVV10": -1.06, "rev-vdW-DF2": -0.97, "optB88-vdW": -1.11, "HSE06-D3(BJ)": -1.12, "ωB97M-V": -1.06, "spread": "0.15 eV (14%)"}, "loss_by_heat": {"equation": "C₃H₉OSi* + H* → C₃H₁₀OSi", "doubts": ["Some of these results are doubtful; see the notes after them."], "reaction_energy_with_the_by_product_in_the_gas_eV": {"r²SCAN+rVV10": 2.16, "rev-vdW-DF2": 1.95, "optB88-vdW": 2.21, "HSE06-D3(BJ)": 2.31, "ωB97M-V": 2.17, "spread": "0.36 eV (17%)"}, "vibrations": "calculated and estimated", "log10_rate_per_molecule_per_second": {"r²SCAN+rVV10": [-5.6, -1.4, 1.1], "rev-vdW-DF2": [-3.7, -0.4, 1.9], "optB88-vdW": [-6.0, -1.5, 1.2], "HSE06-D3(BJ)": [-7.2, -2.5, 0.2], "ωB97M-V": [-5.7, -1.7, 0.8], "spread": [3.5, 2.1, 1.7]}, "notes_on_the_results": {"doubts": ["Its top has no imaginary vibration among the atoms that were moved, so it's very flat, or needs more of the face to move.", "A path with a saddle 0.28 eV lower was passed over, for its poorer product or its other stages.", "The step C₃H₉OSi* + H* → C₃H₁₀OSi uses up a cell's 2 remaining acidic H, so by itself it can take at most 2 of its 4 molecules, and only thins the layer.", "The layer is crowded, in that its weakest molecule gains 0.4 eV less than a lone one in r²SCAN+rVV10. Any one molecule's loss can relieve that, so a fast loss may only thin the layer."]}}, "loss_by_NH₃": {"equation": "C₃H₉Si* + NH₃ → C₃H₁₁NSi + H*", "doubts": ["Some of these results are doubtful; see the notes after them."], "reaction_energy_with_the_by_product_in_the_gas_eV": {"rev-vdW-DF2": 1.04, "optB88-vdW": 1.29, "HSE06-D3(BJ)": 1.15, "ωB97M-V": 1.1}, "vibrations": "calculated", "log10_rate_per_molecule_per_second": {"optB88-vdW": [-10.6, -8.4, -6.9], "HSE06-D3(BJ)": [-11.3, -8.9, -7.3], "ωB97M-V": [-11.2, -8.9, -7.3]}, "notes_on_the_results": {"doubts": ["The layer is crowded, in that its weakest molecule gains 0.4 eV less than a lone one in r²SCAN+rVV10. Any one molecule's loss can relieve that, so a fast loss may only thin the layer."]}}}}, "precursor_on_a_full_layer": {"Cu(111)": "It wasn't calculated, since this layer isn't shown to stay at any of these temperatures, by any of the methods.", "SiO₂": {"note": "These take the layer as given, though r²SCAN+rVV10 doesn't show it to stay at 350 °C.", "cell": "1.45 nm², with 149 atoms in the slab and its layer, 1×1 k-points and a cutoff of 540 eV", "whole_molecule": {"held_by": "no bond or hydrogen bond, going by distances", "shortest_distances_Å": {"its Ta to an inhibitor's H": 3.14}, "height_of_its_Ta_above_the_undisturbed_layer's_highest_heavy_atom_Å": 2.9, "bader_charge_of_the_bound_molecule_e": 0.01, "binding_energy_eV": {"r²SCAN+rVV10": -0.67, "rev-vdW-DF2": -0.59, "optB88-vdW": -0.94, "HSE06-D3(BJ)": -0.76, "ωB97M-V": -0.79, "spread": "0.35 eV (52%)"}, "vibrations": "estimated", "desorption": {"log10_rate_constant_per_second": {"r²SCAN+rVV10": ["at once", "at once", "at once"], "rev-vdW-DF2": ["at once", "at once", "at once"], "optB88-vdW": [10.0, 11.9, 13.1], "HSE06-D3(BJ)": [12.0, "at once", "at once"], "ωB97M-V": [11.7, "at once", "at once"]}}}, "other_reactions": [{"equation": "O–H* + Ta(NtBu)(NMe₂)₃ → O–Ta(NHtBu)(NMe₂)₃*", "r²SCAN+rVV10": {"reaction_energy_eV": 1.03}, "notes_on_the_results": {"doubts": ["At 250 °C its product mostly falls back."]}}]}}, "precursor_on_a_layer_with_one_molecule_missing": {"Cu(111)": "It wasn't calculated, since this layer isn't shown to stay at any of these temperatures, by any of the methods.", "SiO₂": {"note": "These take the layer as given, though r²SCAN+rVV10 doesn't show it to stay at 350 °C.", "cell": "1.45 nm², with 137 atoms in the slab and its layer, 1×1 k-points and a cutoff of 540 eV", "whole_molecule": {"held_by": "no bond or hydrogen bond, going by distances", "shortest_distances_Å": {"its H to an inhibitor's H": 2.23}, "height_of_its_Ta_above_the_undisturbed_layer's_highest_heavy_atom_Å": 1.9, "bader_charge_of_the_bound_molecule_e": 0.01, "binding_energy_eV": {"r²SCAN+rVV10": -0.76, "rev-vdW-DF2": -0.69, "optB88-vdW": -1.07, "HSE06-D3(BJ)": -0.89, "ωB97M-V": -0.87, "spread": "0.38 eV (50%)"}, "vibrations": "estimated", "desorption": {"log10_rate_constant_per_second": {"r²SCAN+rVV10": [12.0, "at once", "at once"], "rev-vdW-DF2": [12.9, "at once", "at once"], "optB88-vdW": [8.3, 10.5, 12.0], "HSE06-D3(BJ)": [10.5, 12.3, "at once"], "ωB97M-V": [10.7, 12.5, "at once"], "spread": [4.6, null, null]}}}, "fastest_reaction_by_r²SCAN+rVV10_at_250_C": {"equation": "O–H* + Ta(NtBu)(NMe₂)₃ → O–Ta(NtBu)(NMe₂)₂* + HNMe₂", "doubts": ["Some of these results are doubtful; see the notes after them."], "sort": "exchange of its NMe₂ with the face's O–H", "lengths_at_its_top_Å": {"O–H, parting": 1.25, "H–N, forming": 1.25, "Ta–O, forming": 3.82}, "reaction_energy_with_the_by_product_in_the_gas_eV": {"r²SCAN+rVV10": -0.88, "rev-vdW-DF2": -0.69, "optB88-vdW": -1.08, "HSE06-D3(BJ)": -0.95, "ωB97M-V": -1.06, "spread": "0.39 eV (44%)"}, "desorption_barrier_of_the_by_product_eV": {"r²SCAN+rVV10": 0.76, "rev-vdW-DF2": 0.63, "optB88-vdW": 0.8, "HSE06-D3(BJ)": 0.63, "ωB97M-V": 0.83, "spread": "0.20 eV (26%)"}, "vibrations": "calculated and estimated", "log10_prefactor_per_second_at_250_C": 12.2, "notes_on_the_results": {"doubts": ["Other bonds changed too, or an inhibitor was pushed up, and the energies include that."]}}, "other_reactions": [{"equation": "O–H* + Ta(NtBu)(NMe₂)₃ → O–Ta(NHtBu)(NMe₂)₃*", "r²SCAN+rVV10": {"reaction_energy_eV": -1.29}, "notes_on_the_results": {"doubts": ["At 250 °C its product mostly falls back."]}}]}}, "comparison": {"about": "These are calculated steps on ideal slabs, and no forecast of whether or where a film grows, even where the methods agree. A rule that we built on such steps called 22 of 50 published cases of selective deposition rightly (44%), where always saying “no selectivity” gets 25. What follows comes from the same states as the rates above. The precursor's uptake is how often an empty site gains it for at least a second. Where the bound molecule stays that long, every collision is assumed to count, less any that a calculated saddle before that state turns back. Otherwise it's the collisions times the chance of its likeliest reaction that leaves its central atom there. It has a range where a product can fall back or carry that atom off, or where the whole molecule, if it ignored its neighbours, would fill most sites but leaves within a second, as the further step that uses that state up takes a second or no time. Where r²SCAN+rVV10 has a by-product leave within that second, its calculated exit is the further step, and gives no range. By our own criterion the inhibitor stays where a lone molecule takes the layer's form within 100 s at 100 Pa, and then can't return to the gas within a second. A form that loses an H to a metal, or an acidic one to a bare metallic nitride's N or a metal's adsorbed O (whose hop to the metal is assumed), stays instead unless it's over 0.2 eV uphill in free energy, with that H adsorbed or gone as H₂ at 0.1 Pa, and always where we lack the H's energy. The layer is then taken to be complete, unless heat removes one of its molecules, or takes one over the top of a scission on a metal (other than a β hydrogen's), within a second, which may only thin it, and the precursor then has no rate. Nor has it where a form that wouldn't last crosses such a top, or loses one of two fragments other than H, sooner than it returns to the gas. Otherwise, where no form stays the surface is taken to be clean, though a few molecules may still break there, and where only another form does, whose layer wasn't calculated, the precursor has no rate. A layer is full by our own cut-off on what a further molecule gains, and a missing molecule's site is as it was before the inhibitor came. Further bonds, cross-links and reactions of a molecule's leftover ligands are left out, and only a few sorts of loss were searched. A form that has given off a by-product is assumed not to return, though on a hydroxylated oxide it might, by taking a neighbouring OH's proton.", "the_inhibitor's_fate": {"Cu(111)": {"r²SCAN+rVV10": ["doesn't stay", "doesn't stay", "doesn't stay"], "rev-vdW-DF2": ["doesn't stay", "doesn't stay", "doesn't stay"], "optB88-vdW": ["doesn't stay", "doesn't stay", "doesn't stay"]}, "SiO₂": {"r²SCAN+rVV10": ["stays", "stays", "is thinned by heat"], "rev-vdW-DF2": ["stays", "stays", "is thinned by heat"], "optB88-vdW": ["stays", "stays", "is thinned by heat"], "HSE06-D3(BJ)": ["stays", "stays", "is thinned by heat"], "ωB97M-V": ["stays", "stays", "is thinned by heat"]}}, "log10_of_the_precursor's_uptake_on_Cu(111)_over_that_on_SiO₂": {"without the inhibitor": {"r²SCAN+rVV10": [0.0, 0.0, -0.2], "rev-vdW-DF2": ["-2.6 to -1.0", "-3.8 to -2.5", -4.4], "optB88-vdW": ["-2.2 to -0.7", "-3.2 to -2.0"]}}, "at_250_C": {"the inhibitor": "By r²SCAN+rVV10, on Cu(111) the inhibitor doesn't stay, and on SiO₂ it stays. On SiO₂ the inhibitor's own barrier is rough, as its top is no saddle. On SiO₂ heat removes a better-held molecule of the layer in very roughly 10^1 s (C₃H₉OSi* + H* → C₃H₁₀OSi, +2.2 eV), but that uses up the acidic H, and so only thins it. What that leaves can differ from the calculated gap. On SiO₂ one more molecule would still lower the free energy, by about 0.5 eV. On SiO₂ our full layer is denser than most measured trimethylsilyl layers on silica, so a real one may block far less.", "without the inhibitor": "By r²SCAN+rVV10, on Cu(111) the precursor is taken up by reacting (Ta(NtBu)(NMe₂)₃ → C₁₀H₂₆N₄Ta* + H*, by C–H scission), at about 10^4 s⁻¹. On Cu(111) that holds only if the H that it loses doesn't return. On SiO₂ the precursor is taken up by reacting (O–H* + Ta(NtBu)(NMe₂)₃ → O–Ta(NtBu)(NMe₂)₂* + HNMe₂), at about 10^4 s⁻¹. Its calculated uptake is within tenfold on the two by r²SCAN+rVV10, but at least tenfold faster on SiO₂ by rev-vdW-DF2, but left undecided between the two by optB88-vdW. It's over 1 s⁻¹ on both by all 3 methods."}}, "run_times": {"about": "Measured hours of all the calculations that this pair draws on, most of which other records share. A card is a GPU.", "programs": ["dft", "dft", "PET-MAD-S 1.6.0", "dft-python", "simple-dftd3 1.7"], "r²SCAN+rVV10": {"core_hours": 2909.9}, "rev-vdW-DF2": {"core_hours": 119.87}, "optB88-vdW": {"core_hours": 182.0}, "HSE06-D3(BJ)": {"core_hours": 62.64, "card_hours": 0.14}, "ωB97M-V": {"core_hours": 275.03, "card_hours": 0.24}, "searches, and other runs": {"core_hours": 649.76, "card_hours": 0.23}}}